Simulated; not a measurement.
{"formula": "CrN", "space_group": "Pmmn", "property": "the optical frequencies, with the atoms that move in each", "method": {"name": "lattice dynamics at Γ, starting from the crystal as relaxed in RPBE", "program": "our DFT code", "run_in": "RPBE", "as_run": ["Our DFT code calculated the vibrations at Γ by perturbation theory in RPBE, for the relaxed crystal, in its magnetic order."], "in_general": "The harmonic frequencies at the zone centre of the primitive cell are calculated in the ground state's own method and magnetic order, for a metal or an insulator. They leave out the longitudinal shift, anharmonicity and the rest of the zone, so they can't show that a crystal is stable. Against 15 or more crystals' measurements, r²SCAN's and HSE06's highest frequency was typically 2 or 3% off, more if soft. Our DFT code gives the force constants, or VASP the forces on displaced atoms, from which our own scripts take them. The scripts impose the crystal's symmetry and the acoustic sum rule, and find the modes."}, "notes": ["Our DFT code calculated the vibrations at Γ by perturbation theory in RPBE, for the relaxed crystal, in its magnetic order."], "structure": {"origin_choice": 2, "cell": {"a": 3.017, "b": 4.136, "c": 2.887}, "sites": [["Cr", "2a", 0.25, 0.25, 0.2099], ["N", "2b", 0.25, 0.75, 0.2825]], "relaxed_in": "RPBE", "starting_structure": "a measured one from the Crystallography Open Database"}, "values": {"lowest_optical_vibration_at_Γ_in_cm⁻¹": 136, "highest_vibration_at_Γ_without_the_longitudinal_shift_in_cm⁻¹": 505}, "notes_on_the_results": {"notes": ["Optical vibrations at Γ in cm⁻¹, each with the element that has the largest share of its kinetic energy: 136 (79% N), 203 (100% Cr), 206 (95% Cr), 260 (99% Cr), 314 (79% N), 342 (100% N), 386 (79% N), 433 (95% N), 505 (99% N).", "Each element's frequency in cm⁻¹, if one of its atoms moved in every primitive cell, all in step, with the other atoms held, as a root mean square over sites and directions: Cr 190 and N 356. That leaves out the forces between an atom and its own copies, the nearest 2.9 Å away, so an atom that moved alone could be far faster. The root mean square of all the frequencies at Γ, with the three acoustic ones as zero, is 285 cm⁻¹."]}, "run_times": {"this_calculation": ["Our DFT code, RPBE DFPT Γ-point phonons with their ground state (8 atoms, 1,260 k-points, spin-polarised): 7.2 min on 16 vCPUs (Intel Xeon)."]}}